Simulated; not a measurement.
{"formula": "MoBr2Cl3", "space_group": "P-1", "property": "effective masses", "method": {"name": "r²SCAN+U+rVV10 without spin–orbit coupling or phonons, as the bare bands' conductivity masses, averaged over each edge's carriers at 300 K", "program": "The DFT code and BoltzTraP2 26.3.1", "known_error": "We have no test on magnets or on crystals of molecules or on bands as narrow as its holes', whose masses depend strongly on the functional and the U, and whose real carriers often hop as small polarons."}, "notes": ["A carrier's mass is the harmonic mean over directions.", "The distance to the next band is the least at one k-point, among the states within 0.1 eV of the edge.", "A density-of-states mass is that of one band with both spins which would hold as many carriers.", "The moments are held in their order, which a real crystal may have lost at 300 K. Another order, even of nearly the same energy, can halve or double a heavy mass.", "These masses can depend strongly on the U, and with the same U two codes differed by a quarter in one of our tests. Real carriers in such a crystal may hop as small polarons, which are left out.", "Coordinates of k are in the reciprocal axes of the conventional cell.", "The remaining notes are on the crystal's structure and ground state.", "r²SCAN+U+rVV10 can choose the wrong magnetic order, or give one to a crystal that really has none."], "caution": "Some of these results are doubtful; see the notes after them.", "structure": {"cell": {"a": 6.068, "b": 6.674, "c": 9.26, "alpha": 107.41, "beta": 91.1, "gamma": 114.83}, "sites": [["Mo", "2i", 0.0982, 0.2045, 0.2081], ["Br", "2i", 0.0794, 0.8123, 0.56], ["Br", "2i", 0.4525, 0.5762, 0.3359], ["Cl", "2i", 0.129, 0.6345, 0.8653], ["Cl", "2i", 0.2536, 0.1863, 0.9565], ["Cl", "2i", 0.2887, -0.017, 0.2336]], "relaxed_in": "r²SCAN+U+rVV10 (U = 2.7 eV on Mo)", "starting_structure": "a calculated one from the Open Quantum Materials Database"}, "values": {"electron_mass_mₑ": 2.5, "electron_masses_by_direction_mₑ": {"at 9° from [1−11]": 1.3, "at 14° from [1−1−1]": 2.8, "at 29° from the normal to the ac plane": 13}, "electron_density_of_states_mass_mₑ": 3.1, "effective_density_of_conduction_states_at_300_K_per_cm3": 1.4e+20, "conduction_bottom_at": "zone-boundary point k = (0.5, −0.5, 0.5)", "distance_to_the_next_conduction_band_of_its_spin_eV": 0.07, "distance_to_the_conduction_bottom_of_the_other_spin_eV": 1.13, "hole_mass_mₑ": 3.1, "hole_masses_by_direction_mₑ": {"at 15° from c": 2.0, "at 14° from the normal to the bc plane": 3.1, "at 10° from b": 7.0}, "hole_density_of_states_mass_mₑ": 3.2, "effective_density_of_valence_states_at_300_K_per_cm3": 1.4e+20, "valence_top_at": "near k = (0.22, 0.28, 0.04)", "distance_to_the_next_valence_band_of_its_spin_eV": 0.1, "distance_to_the_valence_top_of_the_other_spin_eV": 0.46}, "ground_state": {"method": "r²SCAN+U+rVV10", "program": "dft", "energy_above_hull_meV_per_atom": 141, "magnetic_order": "ferromagnetic", "kind_of_order_is_decided_in_this_method": false}, "notes_on_the_results": {"notes": ["The gap of these bands, 0.46 eV, is well under HSE06's, 1.06, so their edges may be other states than the real ones, or have other shapes.", "The remaining notes are on the crystal's structure and ground state.", "The magnetic order is undecided, since the lowest states are too close to rank with confidence.", "The gap depends on the order: in r²SCAN+U+rVV10 and on the same k-points, another state, with opposed spins and no net moment, has a gap that is 0.21 eV wider.", "A U works against bonds between atoms of Mo or W, and favours moments in their place. In this crystal, atoms of Mo or W have moments, and their polyhedra share edges or faces. Not all such neighbours really bond. But if these do, their moments, their couplings and the gap may be false, and a form with shorter bonds may be more stable.", "The gap in r²SCAN+U+rVV10 may be too narrow, but a U on Mo or W can also open a gap in a crystal that is really a metal."]}, "run_times": {"this_property": ["r²SCAN+U+rVV10 single point with band energies, 6 runs (12 atoms, 144 k-points, spin-polarised): from 15 s (bands at 2 k-points) to 66 s (bands at 320 k-points) on 16 vCPUs (Intel Xeon), summing to 4.0 min.", "BoltzTraP2, band interpolation and Boltzmann transport (12 atoms, 8 bands, 616 irreducible k-points): 8 s on 4 vCPUs (AMD EPYC).", "Together these used 65 vCPU-minutes."]}}